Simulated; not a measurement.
{"formula": "Ba5Pt2In", "space_group": "Immm", "property": "orbital make-up of the electronic states", "method": {"name": "r²SCAN, with Löwdin's projections of the states", "program": "our DFT code", "known_error": "In our tests on 61 crystals, our DFT code and VASP agreed within 0.05 eV on a centre and 1 point on a share nine times in ten, but another choice of orbitals often changes a share by 10 to 60% of itself, and typically moves a centre by 0.1 eV, or by 0.3 for an early metal's d and 0.7 for a metal's p."}, "notes": ["Our DFT code projects the states on free atoms' orbitals, made orthogonal by Löwdin's method, and our own script averages over energy, so counts and shares are approximate.", "A shell's centre is the mean energy of the middle 80% of its filled states, over all its element's atoms, and its marks are the means around their 10% and 90% points. Its count includes its share of the bonds, so a formally empty shell has one too.", "Energies are from the Fermi level, and states are counted down to −12 eV, or −17 for Ba 5p, In 5s and In 5p. A shell may have gaps between its marks, so its centre is a mean and needn't be a level. Weight in a distant band can pull a mark far out, and the centre too.", "Densities of states are of both spins, and are converged to about 5%, except beside narrow peaks and in dips. Those at the Fermi level are averaged over about 0.1 eV, so beside a steep edge they take in its tail.", "The rest of the states lies in shells that aren't named, such as most elements' outer s, or in no orbital, as between the atoms. Most metals' empty p shells aren't projected on, so their neighbours' counts and shares take in part of that weight.", "The empty d shell of Ba is projected on for the shares, and not for the counts.", "The d shell of Ba is wide enough to take in part of the neighbours' states, so its weight at the Fermi level can be too high.", "These states are calculated without spin–orbit coupling, which would split Ba 5p, In 5p and Pt 5d."], "structure": {"cell": {"a": 4.66, "b": 8.098, "c": 16.693}, "sites": [["Ba", "2a", 0, 0, 0], ["Ba", "8l", 0, 0.2353, 0.3488], ["Pt", "4i", 0, 0, 0.1896], ["In", "2d", 0.5, 0, 0.5]], "relaxed_in": "r²SCAN", "starting_structure": "a calculated one from the Alexandria database"}, "values": {"filled_shells": {"Ba 5p": {"electrons_per_atom": 6.0, "centre_eV": -14.29, "lower_mark_eV": -14.7, "upper_mark_eV": -14.0}, "Pt 5d": {"electrons_per_atom": 9.5, "centre_eV": -3.01, "lower_mark_eV": -3.2, "upper_mark_eV": -2.8}, "In 5s": {"electrons_per_atom": 1.8, "centre_eV": -4.88, "lower_mark_eV": -5.2, "upper_mark_eV": -3.5}, "In 5p": {"electrons_per_atom": 2.9, "centre_eV": -0.72, "lower_mark_eV": -2.5, "upper_mark_eV": -0.2}}, "states_at_the_fermi_level_per_eV_per_atom": 0.87, "mean_states_per_eV_per_atom_in_ranges_from_the_fermi_level": {"−1.5 to 0 eV": 0.58, "−0.3 to 0 eV": 0.6, "0 to 0.3 eV": 1.02, "0 to 1.5 eV": 1.02}, "shares_at_the_fermi_level_percent": {"Ba 5d": 61, "In 5p": 17, "Pt 5d": 3, "In 5s": 1, "the rest": 18}, "states_at_the_fermi_level_per_eV_per_atom_of_its_element": {"Ba 5d": 0.85, "Pt 5d": 0.095, "In 5s": 0.046, "In 5p": 1.18}}, "ground_state": {"method": "r²SCAN", "program": "our DFT code", "energy_above_hull_meV_per_atom": 80, "magnetic_order": "none"}, "notes_on_the_results": {"notes": ["Within 1.5 eV of the Fermi level the density of states, per eV and atom and averaged over about 0.1 eV, is highest (1.24) at +1.00 eV. Unaveraged, it is under 0.002, as in a gap or a very light band, from about −2.64 to −1.49 eV.", "The remaining notes are on the crystal's structure and ground state.", "Another structure of this formula, one built by analogy with a form of Ba₅InSi₂, in space group I4/mcm, lies 62 meV per atom below the crystal."]}, "run_times": {"this_property": ["Our DFT code, r²SCAN single point with density of states, 2 runs (8 atoms, 8×8×8 k-mesh, 15×15×15 k-mesh for the density of states): 58 s to 2.4 min each on 16 vCPUs.", "Of these, the runs added for the analysis of the shells (methods run: r²SCAN) used 38 vCPU-minutes.", "Of these, the runs added for the analysis of the Fermi level (methods run: r²SCAN) used 15 vCPU-minutes.", "A calculation may also rest on runs that weren't added for it."]}}